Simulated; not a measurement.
{"material": "Ta₂C on AlN(0001)", "family": "contacts to nitride semiconductors", "design": {"semiconductor": "AlN", "face": "(0001)", "contact": "Ta2C"}, "name": "Ta₂C on AlN(0001)", "semiconductor": "AlN", "semiconductor_face": "(0001)", "contact": "Ta2C", "contact_structure": "relaxed from COD 8101059", "contact_space_group": "P-3m1", "spin": "none, so any magnetic order is left out", "terminating_element": null, "segregated_element": null, "method": "Periodic cells of alternating semiconductor and contact, each with two interfaces and its own orientation of the contact, which takes the strain. The learned potential PET-MAD chose each cell's endings and arrangement. Our DFT code then relaxed all but the semiconductor's middle in r²SCAN (PAW, 480 eV). A barrier joins r²SCAN's Fermi level to the bulk's HSE06 band edges through the electrostatic potential in that middle, with spin–orbit coupling in the valence edge. It is the named face's, and the interface energy is the mean of that face's and the opposite one's. The interface energy is against the bulk semiconductor and the strained contact, whose strain energy is the learned potential's, at the chemical potentials given, which are in the middle of any range that is left free, and against the pure element for any added atoms. That with no reservoir has each cell at the potentials that favour it least, of those that the two crystals allow. A relaxation has settled once its forces are under 0.12 eV/Å and the next step promises under 0.03 eV, or once they are under 0.35 eV/Å and two steps have gained under 0.03 eV.", "check_against_measurements": {"summary": "This method failed its comparison with measurements on such contacts. Against published electron barriers of 13 contacts on GaN and AlN, it was 1.16 eV off (root mean square), though studies of n-type and p-type layers differ by more than that among themselves. Within one study, the difference between two contacts was 1.00 eV off, which is worse than the 0.42 eV of predicting none. AlGaN₂, BN, most compounds and interface energies are unchecked. That comparison came before the search was made to favour stoichiometric faces, and a rerun of most of its cases was still worse than predicting none. The calculated gaps of GaN and AlN are 3.15 and 5.61 eV, against a measured 3.43 (Liu et al., MRS Proceedings) and 6.02 (Physical Review B 82, 075208, 2010). So these values are this method's, and aren't known to be a real contact's.", "properties": {}}, "notes": ["with one cell, the barrier is that of the arrangement found, and another search could give a different one", "on this polar face the barrier is rough, as the potential's slope in the semiconductor's middle is followed in a straight line to the face", "every interface is clean and at 0 K; the search lets the outer 3 to 4 Å of each crystal mix, which for a reactive metal can take up most or all of the contact, as that may be only 11 Å thick", "the search is short and can miss the lowest arrangement, and the barriers have no image lowering or band bending", "the k-mesh is shifted to leave out the zone's centre, so states at a band's very edge aren't sampled; a negative barrier means that the Fermi level lies in the band, and its size is rough", "VASP supplied the band edges' small steps from the k-mesh to the true extrema, and the spin–orbit shift", "in choosing the cells, any more or less N than a stoichiometric face has was priced at whichever end of the semiconductor's range of chemical potentials favours it least", "the search could add or remove outer atoms, so the element that meets the contact needn't be the one that usually ends this face"], "electron_barrier_eV": 1.69, "hole_barrier_eV": 3.92, "hse06_band_gap_eV": 5.61, "interface_energy_J_per_m2": 1.83, "interface_energy_with_no_reservoir_J_per_m2": 1.83, "values_are": "means over the cells", "cells_without_a_result": 0, "barrier_standard_error_eV": 0.27, "barrier_standard_error_is": "from the 0.27 eV by which such a contact's cells usually scatter", "chemical_potentials_against_the_elements_eV": {"Al": -1.63, "N": -1.63, "Ta": -0.55, "C": -1.1}, "cells": [{"contact_face": "(0001)", "contact_strains_percent": [-0.1, -0.1], "area_angstrom2": 25.1, "formula": "C9Al27N27Ta18", "electron_barrier_eV": 1.69, "hole_barrier_eV": 3.92, "interface_energy_J_per_m2": 1.83, "rough_electron_barrier_at_the_opposite_face_eV": 3.0, "k_mesh": [6, 6, 1], "largest_force_eV_per_angstrom": 0.113, "relaxation_settled": true, "thickest_mixed_layer_angstrom": 0.0, "contact_atoms": 27, "contact_atoms_over_3.6_angstrom_from_the_semiconductors": 18, "structure_from_the_learned_potential": {"lattice_angstrom": [[0.0, 5.38, 0.0], [-4.659, -2.69, 0.0], [1.547, 0.899, 37.224]], "species": ["Ta", "Ta", "Ta", "C", "C", "C", "Ta", "Ta", "Ta", "N", "N", "N", "Al", "Al", "Al", "N", "N", "N", "Al", "Al", "Al", "N", "N", "N", "Al", "Al", "Al", "N", "N", "N", "Al", "Al", "Al", "N", "N", "N", "Al", "Al", "Al", "N", "N", "N", "Al", "Al", "Al", "N", "N", "N", "Al", "Al", "Al", "N", "N", "N", "Al", "Al", "Al", "N", "N", "N", "Al", "Al", "Al", "Ta", "Ta", "Ta", "C", "C", "C", "Ta", "Ta", "Ta", "Ta", "Ta", "Ta", "C", "C", "C", "Ta", "Ta", "Ta"], "cartesian_positions_angstrom": [[-3.1, 1.788, -14.849], [-4.653, -0.902, -14.849], [-1.547, -0.902, -14.849], [-3.099, -1.798, -13.585], [-1.546, 0.891, -13.585], [-4.652, 0.891, -13.585], [-3.099, -0.006, -12.357], [-4.652, -2.696, -12.357], [-1.546, 2.684, -12.357], [-4.657, 2.687, -10.257], [-3.104, -0.003, -10.257], [-1.551, 2.687, -10.257], [-1.552, -0.9, -9.661], [-4.657, -0.9, -9.661], [-3.104, 1.79, -9.661], [-4.659, -0.898, -7.78], [-1.553, -0.898, -7.78], [-3.106, 1.792, -7.78], [-3.106, -0.002, -7.166], [-0.0, -0.002, -7.166], [-1.553, 2.688, -7.166], [-3.106, -0.002, -5.279], [0.0, -0.001, -5.279], [-1.554, 2.689, -5.279], [-0.001, 1.792, -4.673], [-1.553, 4.482, -4.673], [-3.106, 1.792, -4.673], [0.0, 1.793, -2.781], [-1.553, 4.483, -2.781], [-3.106, 1.793, -2.781], [-3.106, 0.0, -2.193], [0.0, 0.0, -2.193], [-1.553, 2.69, -2.193], [-3.106, 0.0, -0.294], [0.0, 0.0, -0.294], [-1.553, 2.69, -0.294], [0.0, 1.793, 0.294], [-1.553, 4.483, 0.294], [-3.106, 1.793, 0.294], [0.0, 1.793, 2.193], [-1.553, 4.483, 2.193], [-3.106, 1.793, 2.193], [-3.106, 0.0, 2.781], [0.0, 0.0, 2.781], [-1.553, 2.69, 2.781], [-3.106, 0.0, 4.697], [-0.0, 0.001, 4.697], [-1.553, 2.69, 4.697], [0.0, 1.794, 5.255], [-1.553, 4.483, 5.255], [-3.106, 1.794, 5.255], [-3.106, 1.795, 7.183], [-1.552, 4.484, 7.183], [-4.658, -0.895, 7.183], [-4.658, 2.692, 7.724], [-3.105, 0.002, 7.724], [-1.553, 2.692, 7.724], [-3.107, 0.0, 9.663], [-0.001, 0.0, 9.663], [-1.554, 2.69, 9.663], [-3.107, 1.793, 10.228], [-1.554, -0.896, 10.228], [-0.001, 1.793, 10.228], [-1.556, 2.694, 12.473], [-0.004, 0.004, 12.473], [-3.11, 0.004, 12.473], [-1.556, -0.893, 13.769], [-0.003, 1.797, 13.769], [-3.109, 1.797, 13.769], [-3.109, -1.789, 14.994], [-1.556, 0.9, 14.994], [-0.003, 3.59, 14.994], [-0.002, 0.001, 17.42], [-1.555, 2.691, 17.42], [-3.108, 0.001, 17.42], [-0.0, 1.794, 18.679], [-1.553, -0.896, 18.679], [-3.106, 1.794, 18.679], [-3.107, -1.792, 19.933], [-0.001, 3.587, 19.933], [-1.554, 0.897, 19.933]]}, "structure_relaxed_in_r2scan": {"lattice_angstrom": [[0.0, 5.38, 0.0], [-4.659, -2.69, 0.0], [1.554, 0.898, 37.288]], "species": ["Ta", "Ta", "Ta", "C", "C", "C", "Ta", "Ta", "Ta", "N", "N", "N", "Al", "Al", "Al", "N", "N", "N", "Al", "Al", "Al", "N", "N", "N", "Al", "Al", "Al", "N", "N", "N", "Al", "Al", "Al", "N", "N", "N", "Al", "Al", "Al", "N", "N", "N", "Al", "Al", "Al", "N", "N", "N", "Al", "Al", "Al", "N", "N", "N", "Al", "Al", "Al", "N", "N", "N", "Al", "Al", "Al", "Ta", "Ta", "Ta", "C", "C", "C", "Ta", "Ta", "Ta", "Ta", "Ta", "Ta", "C", "C", "C", "Ta", "Ta", "Ta"], "cartesian_positions_angstrom": [[-3.102, 1.79, -14.825], [-4.655, -0.9, -14.825], [-1.549, -0.9, -14.825], [-3.102, -1.796, -13.578], [-1.549, 0.894, -13.578], [-4.655, 0.894, -13.578], [-3.102, -0.003, -12.313], [-4.655, -2.692, -12.313], [-1.55, 2.687, -12.313], [-4.659, 2.689, -10.204], [-3.106, -0.001, -10.204], [-1.553, 2.689, -10.204], [-1.553, -0.897, -9.667], [-4.659, -0.897, -9.667], [-3.106, 1.792, -9.667], [-4.658, -0.897, -7.755], [-1.552, -0.897, -7.755], [-3.105, 1.792, -7.755], [-3.105, -0.001, -7.176], [0.001, -0.0, -7.176], [-1.552, 2.689, -7.176], [-3.106, -0.0, -5.268], [0.0, -0.0, -5.268], [-1.552, 2.689, -5.268], [0.0, 1.793, -4.687], [-1.553, 4.483, -4.687], [-3.106, 1.793, -4.687], [0.0, 1.793, -2.781], [-1.553, 4.483, -2.781], [-3.106, 1.793, -2.781], [-3.106, 0.0, -2.193], [0.0, 0.0, -2.193], [-1.553, 2.69, -2.193], [-3.106, 0.0, -0.294], [0.0, 0.0, -0.294], [-1.553, 2.69, -0.294], [0.0, 1.793, 0.294], [-1.553, 4.483, 0.294], [-3.106, 1.793, 0.294], [0.0, 1.793, 2.193], [-1.553, 4.483, 2.193], [-3.106, 1.793, 2.193], [-3.106, 0.0, 2.781], [0.0, 0.0, 2.781], [-1.553, 2.69, 2.781], [-3.107, 0.0, 4.685], [-0.001, 0.0, 4.685], [-1.554, 2.69, 4.685], [-0.001, 1.794, 5.266], [-1.554, 4.484, 5.266], [-3.107, 1.794, 5.266], [-3.107, 1.794, 7.171], [-1.555, 4.484, 7.171], [-4.661, -0.896, 7.171], [-4.66, 2.69, 7.756], [-3.108, 0.001, 7.756], [-1.554, 2.691, 7.756], [-3.108, 0.002, 9.661], [-0.002, 0.002, 9.661], [-1.555, 2.691, 9.661], [-3.109, 1.795, 10.266], [-1.556, -0.895, 10.266], [-0.003, 1.795, 10.266], [-1.552, 2.691, 12.575], [0.001, 0.002, 12.575], [-3.105, 0.002, 12.575], [-1.549, -0.897, 13.843], [0.004, 1.793, 13.843], [-3.102, 1.793, 13.843], [-3.099, -1.796, 15.071], [-1.546, 0.894, 15.071], [0.007, 3.584, 15.071], [-0.001, 0.002, 17.502], [-1.554, 2.692, 17.502], [-3.107, 0.002, 17.502], [0.001, 1.794, 18.756], [-1.552, -0.896, 18.756], [-3.105, 1.794, 18.756], [-3.103, -1.794, 20.006], [0.003, 3.586, 20.006], [-1.55, 0.896, 20.006]]}}], "run_times": ["structure search with the learned potential PET-MAD, 2 runs (81 to 189 atoms): 507 to 992 s each on 16 vCPUs (AMD EPYC).", "r²SCAN relaxation in our DFT code (81 atoms): 80 s on 16 vCPUs (AMD EPYC).", "r²SCAN single point in our DFT code (81 atoms): 188 s on 16 vCPUs (AMD EPYC)."]}